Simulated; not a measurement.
{"step": "RuH2(PF3)3* → RuH2(PF3)2* + PF3*", "face": "RuAl(110)", "about": "Part of a network of reactions for the thermal atomic layer deposition of RuAl on itself. The slab was cut from the crystal at rev-vdW-DF2's lattice (a = 2.993 Å), and is 6.3 Å thick, with its lowest 50% of atoms held and Al and Ru outermost. In rev-vdW-DF2 its surface energy is 42% above that of the lowest face that was tried, (100), at chemical potentials midway between those of the film's equilibria with its two neighbouring solids. In rev-vdW-DF2's tests of this slab with Cl, CO and an adatom, a finer k-mesh than the energies' moved an energy of adsorption by up to 0.007 eV (0.4%), a wider cell (where the site was the same) by 0.01 eV (0.6%), and more held layers by 0.05 eV (2.7%), where the percentages are of those energies' mean size. The clean slab has no moment in rev-vdW-DF2, but r²SCAN+rVV10 has a magnetic state that is 1 meV an atom lower, which isn't used.", "method": "Plane-wave PAW DFT in our DFT code. rev-vdW-DF2 made the structures and vibrations, from starts that learned potentials proposed, and r²SCAN+rVV10, optB88-vdW and RPBE are single points on those structures. optB88-vdW is close kin to rev-vdW-DF2, so their agreement shows little, and RPBE has no dispersion, so it binds large fragments too weakly. A star marks what is adsorbed. Each fragment is alone in its cell on a clean face, where a film that grows is crowded and rough. Energies are electronic, with no zero-point energy unless they say so. The slab is Al56Ru56, with its lowest 56 atoms held, in a cell of 1.77 nm² by 25 Å, with a dipole correction. Its k-mesh is 2×2 shifted for structures and 3×3 shifted for energies, which are extrapolated from a Gaussian smearing of 0.2 eV. Each energy had a search for lower electronic states. rev-vdW-DF2's also tested for a magnet, and the other methods have spin only where it found one. Wavenumbers are with the slab held still, so by the reduced mass the stretch of a bond to one of its atoms is too low, by up to about half where that atom is much the lighter. Reactants and products are each at their lowest found, and apart, from runs that aren't among those timed here. Atoms count as bonded within 1.22 times the sum of their covalent radii plus 0.1 Å, and hollows of different stacking aren't told apart.", "search": "The learned potential PET-MAD began 18 scans and 40 guesses with the bonds half made, and refined the lowest, which it also tried at 24 other places. Another learned potential climbed from 32 copies of the lowest tops. DFT tried 3 of the lowest paths, and a lower one may exist. Moves between sites and conformers are taken to be faster than the step. One calculator jumped between all these structures, which is the likely cause of any warning on its trajectory's energy.", "known_errors": ["Against 15 barriers of small molecules on Ru, Rh, Ir and NiAl, derived from measurements (three are those of functionals that match molecular beams, one of them RPBE), the mean absolute error was 0.41 eV (46% of the mean size) in rev-vdW-DF2, 0.50 (55%) in r²SCAN+rVV10, 0.35 (39%) in optB88-vdW and 0.16 (18%) in RPBE. On average rev-vdW-DF2 put the 7 from the gas 0.56 eV (77%) too low, the 5 splittings on the surface 0.29 eV (31%) too low and the 3 recombinations 0.28 eV (22%) too high. In rev-vdW-DF2, 29 differences between them of over 0.2 eV (0.87 on average) were 58% off, and 86% had the right sign. So rev-vdW-DF2 missed our pass mark (0.2 eV and 25%, with differences under 50% off and 85% right in sign). RPBE met it. Trends between faces are barely tested. No measured case had a halogen, a precursor or a large ligand, or was on Mo or a silicide.", "In all 26 whole reactions that were checked against tabulated enthalpies (of metal halides, carbonyls and RuO₄), all four methods put the way from the gaseous precursor to the film too far uphill, by a mean 1.6 to 1.9 eV a molecule (47% to 57% of the mean size). Their spread doesn't show this error, and how it's shared among the steps is unknown.", "A random 162 steps were searched again on PET-MAD alone, about three times as hard and from another seed. In rev-vdW-DF2 its top was over 0.1 eV lower (about 14% of a typical barrier) in 24, and that much higher in 11. Only 10 of the lower ones were converged saddles that lead to the products, and those were at most 0.5 eV lower.", "As a test of the program alone, VASP made r²SCAN+rVV10 single points on the same structures for 1099 steps of smaller fragments without spin. Its barriers differed from our DFT code's by a mean 0.004 eV (0.6% of their mean size), and by at most 0.03."], "outcome": "On the lowest proposed path DFT found no saddle, and its start relaxed straight to the products. The top is no stationary point: DFT relaxed it with its reacting coordinates held where PET-MAD's path was highest, and with springs on any other bond within the adsorbate that was about to part. Its distances from the slab were held too, as a first relaxation slid away from that point or was otherwise unsound.", "reaction_energy_eV": {"rev-vdW-DF2": -0.76, "r²SCAN+rVV10": -0.75, "optB88-vdW": -0.75, "RPBE": -0.73, "range": "0.03 eV, 4% of their mean size (0.01 eV without RPBE)", "signs": "agree"}, "in_rev-vdW-DF2": {"apart": {"RuH2(PF3)3*": "Ru to 2 Al and 2 Ru; H to 1 Al and 1 Ru (×2)", "RuH2(PF3)2*": "Ru to 1 Al and 2 Ru; P to 1 Ru; H to 1 Ru (×2)", "PF3*": "P to 1 Ru"}, "along_the_path": {"top": {"eV_against_the_top_on_the_structures_mesh": 0.0, "parting_Ru1–F4_Å": 2.71, "bonded": "Ru to 2 Al and 2 Ru; P to 1 Ru; H to 1 Ru (×2)"}, "after": {"eV_against_the_top_on_the_structures_mesh": -0.3, "parting_Ru1–F4_Å": 4.22, "bonded": "Ru to 2 Al and 2 Ru; P to 1 Ru; H to 1 Ru (×2)"}}, "at_the_top": {"bonds_to_the_slab_Å": {"Ru1–Al(s)": [2.63, 2.64], "Ru1–Ru(s)": [2.92, 2.95], "P3–Ru(s)": [2.14], "H14–Ru(s)": [1.88], "H15–Ru(s)": [1.75]}, "own_bonds_Å": {"F2–P3": 1.59, "P3–F4": 1.61, "P3–F5": 1.58, "Ru1–P7": 2.19, "F6–P7": 1.58, "P7–F8": 1.57, "P7–F9": 1.61, "Ru1–P11": 2.19, "F10–P11": 1.59, "P11–F12": 1.57, "P11–F13": 1.58, "Ru1–H14": 1.7, "Ru1–H15": 1.81}, "bader_charge_e": -0.94, "bader_charges_e": {"Ru1": -0.23, "F2": -0.81, "P3": 2.27, "F4": -0.81, "F5": -0.81, "F6": -0.81, "P7": 2.32, "F8": -0.78, "F9": -0.81, "F10": -0.8, "P11": 2.38, "F12": -0.79, "F13": -0.8}, "work_function_eV": {"clean": 4.91, "with_it": 5.27}, "d_band_centre_of_the_bonded_atoms_when_clean_eV": -0.83, "largest_move_of_a_slab_atom_Å": 0.19, "wavenumbers_cm-1": "26i 14i 17 27 29 39 46 60 65 74 82 110 175 188 189 197 202 215 223 272 287 323 336 340 351 354 370 420 485 492 500 704 721 732 780 790 806 808 815 825 857 954 1159 1297 1341", "structure_Å": "Ru1 0.00 0.00 2.08; F2 -3.70 -1.57 3.02; P3 -3.71 -0.16 2.28; F4 -2.47 0.45 3.10; F5 -4.83 0.50 3.19; F6 1.29 -2.84 3.16; P7 -0.02 -1.96 3.05; F8 -0.47 -2.06 4.55; F9 -1.02 -3.13 2.54; F10 2.77 0.58 3.64; P11 1.22 0.93 3.65; F12 0.96 0.64 5.18; F13 1.38 2.51 3.74; H14 1.50 -0.50 1.44; H15 -0.66 1.65 1.71; Al(s) 1.30 0.89 -0.04; Al(s) -1.28 -0.87 -0.05; Ru(s) -1.11 1.76 0.03; Ru(s) 1.25 -1.74 0.05; Ru(s) -3.72 -0.03 0.14"}}, "notes": ["Whatever has over nine atoms other than H is in a wider cell than the rest. Each energy is taken against its own cell's clean slab.", "In rev-vdW-DF2, r²SCAN+rVV10, optB88-vdW, RPBE the top lies below the reactants or the products, so the barrier is at least the rise to the higher of those."], "doubts": ["Some of these results are doubtful; see the notes after them."], "notes_on_the_results": {"doubts": ["RuH2(PF3)2* has a ligand that touches its Ru only by another atom than the usual P, which is 3.58 Å away.", "RuH2(PF3)2* is 0.13 eV higher in rev-vdW-DF2 in the lowest pose found with no bond past the usual limit."]}, "run_times": ["a search for a fragment's poses with the learned potential PET-MAD (127 atoms): 1,373 s on 16 vCPUs (Intel Xeon).", "a search for a step's saddles with the learned potential PET-MAD (127 atoms): 2,023 s on 16 vCPUs (AMD EPYC).", "rev-vdW-DF2 search for a saddle and its ends in our DFT code, with the learned potential PET-MAD choosing the steps, 3 runs (127 atoms): 1,358 to 4,048 s each on 16 vCPUs (Intel Xeon).", "rev-vdW-DF2 relaxation of a slab in our DFT code (112 atoms): 59 s on 16 vCPUs (Intel Xeon).", "rev-vdW-DF2 single point on a slab in our DFT code, with a search for lower electronic states, 3 runs (112 to 127 atoms): 43 to 1,294 s each on 16 vCPUs (AMD EPYC, Intel Xeon).", "r²SCAN+rVV10 single point on a slab in our DFT code, with a search for lower electronic states, 2 runs (112 to 127 atoms): 177 to 567 s each on 16 vCPUs (AMD EPYC, Intel Xeon).", "optB88-vdW single point on a slab in our DFT code, with a search for lower electronic states, 2 runs (112 to 127 atoms): 120 to 302 s each on 16 vCPUs (Intel Xeon).", "RPBE single point on a slab in our DFT code, with a search for lower electronic states, 2 runs (112 to 127 atoms): 69 to 214 s each on 16 vCPUs (AMD EPYC, Intel Xeon).", "searches for saddles and their ends with a learned potential, and not DFT (127 atoms): 28 s on one shared H100.", "rev-vdW-DF2 relaxation of a held top in our DFT code, with the learned potential PET-MAD choosing the steps (127 atoms): 369 s on 16 vCPUs (Intel Xeon).", "rev-vdW-DF2 force constants of an adsorbate by finite differences in our DFT code, 3 runs (127 atoms): 752 to 2,263 s each on 16 vCPUs (AMD EPYC, Intel Xeon)."]}